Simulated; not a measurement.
{"formula": "KBeP3O9", "space_group": "P2_12_12_1", "property": "spin–orbit splittings at the band edges", "method": {"name": "r²SCAN with spin–orbit coupling", "program": "dft", "known_error": "In our tests on 11 semiconductors with no atom heavier than tellurium, r²SCAN's split-off energies were typically 5% under the measured ones (in Carrier and Wei, arXiv:cond-mat/0403409), while its gaps are usually too narrow, and its spin splittings have had only one test against measurement (Sakano et al., arXiv:1205.3005)."}, "notes": ["The bands, and so the gap, were made self-consistent with spin–orbit coupling, with no atom moved.", "The remaining notes are on the crystal's structure and ground state.", "The gap in r²SCAN is typically 20 to 30% too narrow, by our tests."], "structure": {"cell": {"a": 7.864, "b": 8.609, "c": 11.447}, "sites": [["K", "4a", 0.0021, 0.202, 0.0693], ["Be", "4a", 0.1803, 0.2921, 0.3726], ["P", "4a", 0.1809, 0.5043, 0.703], ["P", "4a", 0.1901, 0.9962, 0.7992], ["P", "4a", 0.1916, 0.7946, 0.1178], ["O", "4a", 0.0032, 0.9233, 0.8006], ["O", "4a", 0.0144, 0.8566, 0.1263], ["O", "4a", 0.1859, 0.0787, 0.6724], ["O", "4a", 0.1909, 0.1398, 0.2883], ["O", "4a", 0.2027, 0.6505, 0.2037], ["O", "4a", 0.2038, 0.57, 0.8231], ["O", "4a", 0.2143, 0.6005, 0.5992], ["O", "4a", 0.2171, 0.1112, 0.8928], ["O", "4a", 0.2398, 0.2454, 0.5016]], "relaxed_in": "r²SCAN", "starting_structure": "a measured one from the Crystallography Open Database"}, "values": {"r²SCAN_gap_without_the_coupling_eV": 6.43, "r²SCAN_gap_with_the_coupling_eV": 6.43, "valence_top_at": "Γ", "conduction_bottom_at": "Γ", "valence_spin_splitting_meV": 0, "valence_spin_splitting_coefficient_α_eV_Å": "under 0.05", "conduction_spin_splitting_meV": 0, "conduction_spin_splitting_coefficient_α_eV_Å": "under 0.05"}, "ground_state": {"method": "r²SCAN", "program": "dft", "energy_above_hull_meV_per_atom": 0, "magnetic_order": "none"}, "notes_on_the_results": {"notes": ["Without the coupling, neither edge is a threefold level that lies clear of the other bands, so no split-off energy is given.", "Spins at the valence edge: the band's two branches lie within 1 meV of each other. Near Γ they have no splitting that is linear in k, or one with a coefficient under 0.05 eV Å.", "Spins at the conduction edge: the band's two branches lie within 1 meV of each other. Near Γ they have no splitting that is linear in k, or one with a coefficient under 0.05 eV Å."]}, "run_times": {"this_property": ["r²SCAN+SOC single point with band energies (56 atoms, 18 k-points, with a search for the band edges over many further k-points): 5.6 min on 16 vCPUs (AMD EPYC)."]}}